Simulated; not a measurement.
{"formula": "La7Rh4Pt", "space_group": "Cm", "property": "relaxed structure and formation energy", "method": {"name": "r²SCAN", "program": "dft", "known_error": "On alloys and other crystals with few anions or none in our tests, it missed measured formation enthalpies by 0.05 eV per atom and volumes by 1.5% on average. Its competing phases and elements may have used any of our builds. Put on one zero, their energies agreed within 0.13 meV per atom in nine of ten, but about one magnetic run in fifty ended in another state."}, "notes": ["A learned potential took the relaxation's first steps, and DFT finished it. No distortion of lower symmetry was looked for, except any that an order of spins or orbitals brings, so the crystal may be unstable against one.", "The values with spin–orbit coupling rest on a further run, with no atom moved. All the others leave it out.", "The hull is built from a list of measured and predicted phases of these elements, in the same method. Most of those were relaxed by a learned potential and then loosely by DFT, which in a few left the potential's cell as it was.", "In our tests the cohesive energies of 22 transition metals missed by 0.4 eV per atom on average, and a compound carries its elements' errors in proportion.", "The states at the Fermi level are averaged over about 0.1 eV.", "A label such as La1 counts that element's sites, in the structure's order.", "The formation energy is relative to double hcp La, fcc Rh and fcc Pt.", "Our list of phases has no other structure of this formula, so none was compared."], "structure": {"cell": {"a": 13.792, "b": 4.066, "c": 12.488, "beta": 105.07}, "sites": [["La", "2a", 0, 0, 0], ["La", "2a", 0.0789, 0, 0.3039], ["La", "2a", 0.2337, 0, 0.8607], ["La", "2a", 0.388, 0, 0.4103], ["La", "2a", 0.4791, 0, 0.7167], ["La", "2a", 0.6891, 0, 0.5669], ["La", "2a", 0.7794, 0, 0.1446], ["Rh", "2a", 0.0397, 0, 0.5418], ["Rh", "2a", 0.4288, 0, 0.1694], ["Rh", "2a", 0.6213, 0, 0.9328], ["Rh", "2a", 0.7336, 0, 0.3567], ["Pt", "2a", 0.8517, 0, 0.7807]], "relaxed_in": "r²SCAN", "before_relaxation": {"source": "a calculated one from the Alexandria database", "space_group": "Cm", "cell": {"a": 13.773, "b": 4.084, "c": 12.539, "beta": 105.12}, "sites": [["La", "2a", 0, 0, 0], ["La", "2a", 0.0801, 0, 0.3034], ["La", "2a", 0.2349, 0, 0.8591], ["La", "2a", 0.3914, 0, 0.4083], ["La", "2a", 0.481, 0, 0.7148], ["La", "2a", 0.6938, 0, 0.5666], ["La", "2a", 0.7778, 0, 0.1428], ["Rh", "2a", 0.041, 0, 0.5423], ["Rh", "2a", 0.4316, 0, 0.1681], ["Rh", "2a", 0.6216, 0, 0.9314], ["Rh", "2a", 0.7358, 0, 0.3557], ["Pt", "2a", 0.8537, 0, 0.7803]]}}, "values": {"formation_energy_eV_per_atom": -0.773, "energy_above_hull_meV_per_atom": 24, "cohesive_energy_eV_per_atom": 5.35, "band_gap_eV": 0.0, "states_at_fermi_level_per_eV_per_atom": 0.67, "unenhanced_sommerfeld_coefficient_mJ_per_K2_per_mol_of_atoms": 1.58, "density_g_per_cm3": 7.75, "volume_Å3_per_atom": 28.18, "magnetic_order": "none", "formation_energy_with_spin_orbit_eV_per_atom": -0.764, "band_gap_with_spin_orbit_eV": 0.0, "states_at_fermi_level_with_spin_orbit_per_eV_per_atom": 0.67, "dimensions_of_bonding": 3, "is_polar": true, "nearest_neighbours_Å": {"La–Rh": 2.84, "La–Pt": 2.93}, "neighbours": {"La1": "4 Rh (2 at 2.89 and 2 at 3.26 Å), 1 Pt at 2.96 Å and 9 La at 3.67 to 4.16 Å", "La2 and La4": "5 Rh at 2.89 to 3.20 Å and 5 La at 3.67 to 3.85 Å", "La3": "2 Rh at 2.84 Å, 2 Pt at 2.94 Å and 12 La at 3.99 to 4.23 Å [2 more Rh at 4.09 to 4.18 Å]", "La5": "3 Rh (1 at 2.89 and 2 at 3.25 Å), 2 Pt at 2.93 Å and 2 La at 3.70 and 3.83 Å", "La6": "3 Rh at 2.85 Å, 1 Pt at 3.01 Å and 3 La at 3.83 Å", "La7": "4 Rh (2 at 2.85, 1 at 2.88 and 1 at 2.96 Å) and 8 La at 3.85 to 4.09 Å", "Rh1 and Rh2": "7 La at 2.85 to 3.26 Å", "Rh3 and Rh4": "6 La at 2.84 to 2.96 Å [octahedron, angles 84 to 97°]", "Pt": "6 La at 2.93 to 3.01 Å [octahedron, angles 86 to 97°]"}, "lowest_mixture_of_other_formulas": [{"formula": "La4Rh3", "space_group": "I-43d", "share_of_atoms": 0.583, "formation_energy_eV_per_atom": -0.736, "structure_is_from": "the Materials Project"}, {"formula": "La5Rh3", "space_group": "P-1", "share_of_atoms": 0.222, "formation_energy_eV_per_atom": -0.67, "structure_is_from": "Alexandria"}, {"formula": "La4Pt3", "space_group": "R-3c", "share_of_atoms": 0.194, "formation_energy_eV_per_atom": -1.126, "structure_is_from": "Alexandria"}], "energy_above_that_mixture_meV_per_atom": 24}, "notes_on_the_results": {"notes": ["No lower state came from starting with parallel or opposed spins."]}, "run_times": {"relaxation_and_ground_state": ["The learned potential PET-MAD, first guess at the structure, which DFT may not use (12 atoms): 18 s on 4 vCPUs (AMD EPYC).", "r²SCAN single point, 2 runs (12 atoms): 31 s (120 k-points, light settings) and 42 s (36 k-points, spin-polarised) on 4 vCPUs (AMD EPYC).", "r²SCAN single point, 13 runs (12 atoms): from 18 s (120 k-points, spin-polarised, light settings) to 34 s (288 k-points) on 16 vCPUs (AMD EPYC), summing to 5.2 min.", "r²SCAN relaxation (12 atoms, 120 k-points, 5 steps): 29 s on 16 vCPUs (AMD EPYC).", "r²SCAN single point with band energies (12 atoms, 150 k-points, bands at 180 k-points): 52 s on 16 vCPUs (AMD EPYC).", "r²SCAN single point with density of states (12 atoms, 80 k-points, 640-point k-mesh for the density of states): 39 s on 16 vCPUs (AMD EPYC).", "r²SCAN+SOC single point with density of states (12 atoms, 80 k-points, 640-point k-mesh for the density of states): 2.9 min on 16 vCPUs (AMD EPYC).", "Together these used 2.8 vCPU-hours."]}}